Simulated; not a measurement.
{"formula": "Y2FeIr4P3", "space_group": "P-4m2", "property": "plasma frequency and Fermi velocity", "method": {"name": "r²SCAN", "program": "The DFT code and BoltzTraP2 26.3.1", "known_error": "In our tests on 28 metals, its plasma frequencies missed the measured ones by 13% in the median and were mostly too high, most of all in the magnets Fe and FeSn, at 1.7 and 2.6 times the measured."}, "notes": ["BoltzTraP2 interpolated the bands from 180 irreducible k-points. The sums over the Fermi surface are at 300 K, without spin–orbit coupling. The plasma frequency is Drude's, unscreened. All electrons are taken to have one mean free path λ, which isn't calculated. Correlations that make electrons heavier are left out.", "These are the figures of the magnetic order that is given, and can change much with that order.", "The remaining notes are on the crystal's structure and ground state.", "r²SCAN puts the magnetic metals Cr, Fe and Co too low in energy beside many of their compounds, so one that has been made can seem unstable, most of all where that element is among its competing phases.", "r²SCAN can give a metal moments that are too large, or that the real one lacks, and can choose the wrong order."], "caution": "The crystal's structure or ground state is in some doubt; see the notes after the results.", "structure": {"cell": {"a": 4.032, "c": 9.87}, "sites": [["Y", "2g", 0, 0.5, 0.2478], ["Fe", "1a", 0, 0, 0], ["Ir", "1c", 0.5, 0.5, 0.5], ["Ir", "1d", 0, 0, 0.5], ["Ir", "2g", 0, 0.5, 0.8674], ["P", "1b", 0.5, 0.5, 0], ["P", "2g", 0, 0.5, 0.638]], "relaxed_in": "r²SCAN", "starting_structure": "a calculated one from the Alexandria database"}, "values": {"plasma_frequency_eV": 2.34, "rms_fermi_velocity_1e5_m_per_s": 3.98, "resistivity_times_mean_free_path_1e-16_ohm_m2": 38.5, "lowest_plasma_frequency_eV": 0.69, "highest_plasma_frequency_eV": 2.82, "resistivity_times_mean_free_path_along_best_axis_1e-16_ohm_m2": 26.9, "resistivity_times_mean_free_path_along_worst_axis_1e-16_ohm_m2": 276}, "ground_state": {"method": "r²SCAN", "program": "dft", "energy_above_hull_meV_per_atom": 35, "magnetic_order": "antiferromagnetic", "kind_of_order_is_decided_in_this_method": false}, "notes_on_the_results": {"notes": ["The plasma frequency is 2.82 eV in the ab plane and 0.69 along c, with a root mean square of 2.34. On their own k-mesh, these sums have 0.21 states per eV and atom at the Fermi level.", "The resistivity times λ is 26.9 × 10⁻¹⁶ Ω m² in the ab plane and 276 along c, with a harmonic mean of 38.5.", "The remaining notes are on the crystal's structure and ground state.", "The magnetic order is undecided, since the lowest states are too close to rank with confidence."]}, "run_times": {"this_property": ["r²SCAN single point with band energies, 5 runs (20 atoms, 288 k-points, spin-polarised): from 26 s (bands at 40 k-points) to 5.0 min (bands at 320 k-points) on 16 vCPUs, summing to 10 min.", "BoltzTraP2, band interpolation and Boltzmann transport, 3 runs (20 atoms, 14 bands): from 3 s (40 irreducible k-points) to 4 s (180 irreducible k-points) on 4 vCPUs (Intel Xeon), summing to 10 s.", "Together these used 2.8 vCPU-hours."]}}